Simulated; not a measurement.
{"formula": "Au9ZnIn2", "space_group": "P-1", "property": "Mössbauer parameters", "of": {"nucleus": "197Au"}, "method": {"name": "r²SCAN", "program": "dft", "known_error": "Those of linear gold(I) were 11 to 38% too small, and those of square-planar gold(III) up to 1.9 mm/s off, most of all where the measured one is near zero."}, "notes": ["Spin–orbit coupling is left out, which can move the gradients at and beside Au and In. In our tests it moved some heavy elements' by next to nothing, and Bi's in Bi₂Se₃ by over half.", "Where the asymmetry is near 1, the signs and Vzz's axis say little."], "caution": "Some of these results are doubtful; see the notes after them.", "values": {"sites": {"Au1": {"isomer_shift_mm_per_s": null, "quadrupole_splitting_mm_per_s": -1.29, "Vzz_1e21_V_per_m2": -12.0, "asymmetry": 0.33, "Vzz_axis": "at 60° to its shortest bond (to Zn)"}, "Au2": {"isomer_shift_mm_per_s": null, "quadrupole_splitting_mm_per_s": 1.25, "Vzz_1e21_V_per_m2": 11.2, "asymmetry": 0.55, "Vzz_axis": "at 77° to its shortest bond (to Au)"}, "Au3": {"isomer_shift_mm_per_s": null, "quadrupole_splitting_mm_per_s": 1.41, "Vzz_1e21_V_per_m2": 11.5, "asymmetry": 1.0}, "Au4": {"isomer_shift_mm_per_s": null, "quadrupole_splitting_mm_per_s": -1.02, "Vzz_1e21_V_per_m2": -9.38, "asymmetry": 0.37, "Vzz_axis": "at 31° to its shortest bond (to Au)"}, "Au5": {"isomer_shift_mm_per_s": null, "quadrupole_splitting_mm_per_s": 2.33, "Vzz_1e21_V_per_m2": 21.8, "asymmetry": 0.24, "Vzz_axis": "at 61° to its shortest bond (to Zn)"}}}, "structure": {"cell": {"a": 5.269, "b": 6.465, "c": 7.503, "alpha": 72.75, "beta": 73.82, "gamma": 73.08}, "sites": [["Au", "1a", 0, 0, 0], ["Au", "2i", 0.1464, 0.5378, 0.1116], ["Au", "2i", 0.1566, 0.0962, 0.3027], ["Au", "2i", 0.1851, 0.6401, 0.4436], ["Au", "2i", 0.3338, 0.1989, 0.671], ["Zn", "1d", 0.5, 0, 0], ["In", "2i", 0.3933, 0.698, 0.7336]], "relaxed_in": "r²SCAN", "starting_structure": "a calculated one from the Alexandria database"}, "ground_state": {"method": "r²SCAN", "program": "dft", "energy_above_hull_meV_per_atom": 40, "magnetic_order": "none"}, "notes_on_the_results": {"notes": ["The parameters are for atoms at rest. Velocities are for the γ ray of 77.3 keV. The splitting has the sign of eQVzz, for the ground level's tabulated quadrupole moment Q of +547 mb (Stone, IAEA, INDC(NDS)-0833, 2021). A site's number counts its element's sites in the structure's order.", "At Au1 the isomer shift comes out as +1.38 mm/s.", "At Au1, a coarser mesh of k-points changes the quadrupole splitting by 0.07 mm/s.", "At Au2 the isomer shift comes out as +1.42 mm/s.", "At Au3 the isomer shift comes out as +1.13 mm/s.", "At Au3 the asymmetry is so near 1 that the quadrupole splitting and Vzz have no sign.", "At Au4 the isomer shift comes out as +0.52 mm/s.", "At Au5 the isomer shift comes out as +1.11 mm/s.", "By Löwdin's projections in the DFT code, Au1's d orbitals hold 9.74 electrons, and dxy + dx²−y² − (dxz + dyz)/2 − dz² is +0.01, with z along the axis of Vzz; Au3's d orbitals hold 9.73 electrons, and dxy + dx²−y² − (dxz + dyz)/2 − dz² is +0.02, with z along the axis of Vzz; Au5's d orbitals hold 9.75 electrons, and dxy + dx²−y² − (dxz + dyz)/2 − dz² is −0.04, with z along the axis of Vzz. These counts move charge from anions to cations, so they compare only between sites with like neighbours, and to about 0.03 electron. A positive imbalance makes Vzz more positive, but uneven p orbitals, which aren't counted, often outweigh it.", "The isomer shift is against a source in Pt, from the density at the nucleus by a straight line that is fitted to the measured shifts of 12 sites. It misses those by nearly a fifth of their range, so the shift isn't given as a value.", "The remaining notes are on the crystal's structure and ground state.", "The crystal's relaxation moved far from the starting structure."]}, "run_times": {"this_property": ["r²SCAN single point with electric field gradients (12 atoms, 864 k-points): 1.9 min on 16 vCPUs (Intel Xeon).", "r²SCAN single point with electric field gradients on a coarser k-mesh as a check (12 atoms, 384 k-points): 73 s on 16 vCPUs (Intel Xeon).", "r²SCAN single point (12 atoms, 384 k-points): 37 s on 16 vCPUs (AMD EPYC).", "Together these used 60 vCPU-minutes."]}}